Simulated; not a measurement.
{"fragment": "MoF", "formula": "MoF", "covered_by": "I*, 7 in the cell, or 6.2 a nm²", "face": "Mo(110)", "about": "Part of a network of reactions for the thermal atomic layer deposition of Mo on itself. The slab was cut from the crystal at rev-vdW-DF2's lattice (a = 3.149 Å), and is 6.7 Å thick, with its lowest 50% of atoms held. In rev-vdW-DF2's tests of this slab with Cl, CO and an adatom, a finer k-mesh than the energies' moved an energy of adsorption by up to 0.03 eV (1.5%), a wider cell (where the site was the same) by 0.02 eV (0.8%), and more held layers by 0.02 eV (0.9%), where the percentages are of those energies' mean size. ", "method": "Plane-wave PAW DFT in our DFT code. rev-vdW-DF2 made the structures and vibrations, from starts that learned potentials proposed, and r²SCAN+rVV10, optB88-vdW and RPBE are single points on those structures. optB88-vdW is close kin to rev-vdW-DF2, so their agreement shows little. RPBE has no dispersion, so it binds large fragments too weakly, to the slab and to each other. A star marks what is adsorbed. Energies are electronic, with no zero-point energy unless they say so. PET-MAD ran with D3 dispersion. The slab is Mo64, with its lowest 32 atoms held, in a cell of 1.12 nm² by 22.5 Å, with a dipole correction. Its k-mesh is 2×2 shifted for structures and 3×3 for energies, which are extrapolated from a Gaussian smearing of 0.2 eV. Each energy had a search for lower electronic states. rev-vdW-DF2's also tested for a magnet, and the other methods have spin only where it found one. In a bond or a structure the slab's atoms are marked (s) and the layer's (l), and z is from the slab's highest atom under the layer alone. Atoms count as bonded within 1.22 times the sum of their covalent radii plus 0.1 Å, and hollows of different stacking aren't told apart. Wavenumbers are with the slab held still, so by the reduced mass the stretch of a bond to one of its atoms is too low, by up to about half where that atom is much the lighter. The layer is held still too, so the stretch of a heavy atom's bond to one of its light atoms can be several times too low. The layer's copies are spectators, and whatever the equation names is added to them. Every structure has that same count, which stay whole on the slab but are arranged anew, and its energy is taken against the layer alone, as its own search arranged it, which needn't be the lowest way. What is added can squeeze the spectators into the rest of a small cell, which can cost more than on a wide face at this coverage. Only a metal atom that is added, bare or in a complex, may bond to spectators, and not if one of its ligands is their like. Any other bond to one counts as another species, and so as another step. Whether such a layer would form, or last at a process's temperature, isn't tested here.", "the_layer_alone_in_rev-vdW-DF2": {"copies_by_their_bonds": {"I to 3 Mo": 6, "I to 4 Mo": 1}}, "known_errors": ["Against 9 binding energies of H, O and small molecules on Ru, Rh and Ir, derived from measurements, the mean absolute error was 0.33 eV (29% of the mean size) in rev-vdW-DF2, 0.49 (43%) in r²SCAN+rVV10, 0.33 (29%) in optB88-vdW and 0.29 (25%) in RPBE. In rev-vdW-DF2, all of them were too strong. RPBE's error is mostly that of NH₃ and two alkanes, which it binds too weakly or not at all. In rev-vdW-DF2, 7 differences between them of over 0.2 eV (0.61 on average) were 25% off, and 100% had the right sign. So rev-vdW-DF2 missed our pass mark (0.2 eV and 25%, with differences under 50% off and 85% right in sign). Trends between faces are barely tested. No measured case had a halogen, a precursor or a large ligand, or was on Mo or a compound.", "In all 26 whole reactions that were checked against tabulated enthalpies (of metal halides, carbonyls and RuO₄), all four methods put the way from the gaseous precursor to the film too far uphill, by a mean 1.6 to 1.9 eV a molecule (47% to 57% of the mean size). Their spread doesn't show this error, and how it's shared among the steps is unknown.", "That check is of clean faces. Among spectators only two values were checked, water's binding among O on Ru and CO's barrier to burning among O on Rh (with 0.44 of a layer, against the measured 0.5), and the mean absolute error was 0.18 eV (20% of the mean size) in rev-vdW-DF2, 0.33 (37%) in r²SCAN+rVV10, 0.18 (21%) in optB88-vdW and 0.27 (30%) in RPBE. These are too few for a pass.", "A lower arrangement may exist. A fragment that is no step's reactant has seldom had such a start.", "Of 161 random states and tops on covered faces, a search twice as long from another seed found one lower by over 0.1 eV for 29 (18%), by 1.12 eV at most, and only a higher one for 25. It found one for 1 of the 2 that had none.", "In 14 random cases with no spin in the narrower cells, VASP's r²SCAN+rVV10 gave the saddles' heights over their two ends within 0.008 eV of this program's on average (1.0% of their mean size), and 0.04 eV at worst."], "search": "The learned potential PET-MAD relaxed 56 starts, and then 32 changes to the lowest. Another learned potential relaxed the lowest again. DFT relaxed 5 of the proposed structures.", "reaction": "Mo(solid) + HF(g) → MoF* + 0.5 H2(g)", "its_energy_eV": {"covered": {"rev-vdW-DF2": 0.23, "r²SCAN+rVV10": 0.22, "optB88-vdW": 0.1, "RPBE": 0.5, "range": "0.40 eV, 152% of their mean size (0.13 eV without RPBE)", "signs": "agree"}, "clean": {"rev-vdW-DF2": -0.33, "r²SCAN+rVV10": -0.41, "optB88-vdW": -0.49, "RPBE": -0.34}}, "rise_from_the_clean_face_eV": {"rev-vdW-DF2": 0.57, "r²SCAN+rVV10": 0.64, "optB88-vdW": 0.6, "RPBE": 0.84, "range": "0.27 eV, 41% of their mean size (0.07 eV without RPBE)", "signs": "agree"}, "in_rev-vdW-DF2": {"bonded": "Mo to 4 Mo; Mo to a spectator's I (×2)", "bonded_on_the_clean_face": "Mo to 4 Mo", "bonds_to_the_slab_Å": {"Mo1–Mo(s)": [2.39, 2.54, 2.83, 3.28]}, "own_bonds_Å": {"Mo1–F2": 1.92}, "bader_charge_e": 0.03, "bader_charges_e": {"Mo1": 0.7, "F2": -0.67}, "work_function_eV": {"the_layer_alone": 4.12, "with_it": 4.37}, "wavenumbers_cm-1": "82 84 138 149 196 560", "to_the_nearest_spectators_Å": ["Mo1–I(l) 2.76", "Mo1–I(l) 3.25", "F2–I(l) 3.74"], "structure_Å": "Mo1 0.00 0.00 1.80; F2 -0.03 -1.21 3.29; Mo(s) 1.63 -0.61 -0.05; Mo(s) 0.74 1.92 -0.15; Mo(s) -1.14 -0.67 -0.19; Mo(s) -2.00 1.89 0.02; I(l) -0.24 2.67 2.44; I(l) 3.22 -0.04 2.27; I(l) -0.29 -4.78 2.21"}, "run_times": ["a search for a fragment's layers with the learned potential PET-MAD (74 atoms): 528 s on 16 vCPUs (AMD EPYC).", "anneals by molecular dynamics, and relaxations with a learned potential, and not DFT (71 atoms): 73 s on one shared H100.", "relaxations with a learned potential, and not DFT, 2 runs (71 to 73 atoms): 1 s each on one shared H100.", "rev-vdW-DF2 relaxation of a slab in our DFT code, 10 runs (71 to 73 atoms): 44 to 344 s each on 16 vCPUs (AMD EPYC, Intel Xeon).", "rev-vdW-DF2 single point on a slab in our DFT code, with a search for lower electronic states, 3 runs (71 to 73 atoms): 50 to 554 s each on 16 vCPUs (AMD EPYC, Intel Xeon).", "a search for a fragment's poses with the learned potential PET-MAD (66 atoms): 68 s on 16 vCPUs (AMD EPYC).", "a search for a fragment's poses among spectators with the learned potential PET-MAD (73 atoms): 182 s on 16 vCPUs (AMD EPYC).", "r²SCAN+rVV10 single point on a slab in our DFT code, with a search for lower electronic states, 2 runs (71 to 73 atoms): 153 to 548 s each on 16 vCPUs (AMD EPYC, Intel Xeon).", "optB88-vdW single point on a slab in our DFT code, with a search for lower electronic states, 2 runs (71 to 73 atoms): 46 to 182 s each on 16 vCPUs (AMD EPYC, Intel Xeon).", "RPBE single point on a slab in our DFT code, with a search for lower electronic states, 2 runs (71 to 73 atoms): 42 s each on 16 vCPUs (AMD EPYC).", "rev-vdW-DF2 force constants of an adsorbate by finite differences in our DFT code (73 atoms): 561 s on 16 vCPUs (Intel Xeon)."]}